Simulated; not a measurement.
{"formula": "KCuHgF6", "space_group": "P312", "property": "relaxed structure and formation energy", "method": {"name": "r²SCAN", "program": "dft", "known_error": "On oxides and halides in our tests, it missed measured formation enthalpies by 0.07 eV per atom and volumes by 1% on average. Its competing phases and elements may have used any of our builds. Put on one zero, their energies agreed within 0.13 meV per atom in nine of ten, but about one magnetic run in fifty ended in another state."}, "notes": ["A learned potential took the relaxation's first steps, and DFT finished it. No distortion of lower symmetry was looked for, except any that an order of spins or orbitals brings, so the crystal may be unstable against one.", "The values with spin–orbit coupling rest on a further run, with no atom moved and the spins started along c. All the others leave it out.", "The hull is built from a list of measured and predicted phases of these elements, in the same method. Most of those were relaxed by a learned potential and then loosely by DFT, which in a few left the potential's cell as it was.", "In our tests the cohesive energies of 22 transition metals missed by 0.4 eV per atom on average, and a compound carries its elements' errors in proportion.", "The formation energy is relative to bcc K, fcc Cu, solid Hg and F₂ molecules.", "Our list of phases has no other structure of this formula, so none was compared.", "r²SCAN can choose the wrong magnetic order, or give one to a crystal that really has none."], "caution": "Some of these results are doubtful; see the notes after them.", "values": {"formation_energy_eV_per_atom": -1.985, "energy_above_hull_meV_per_atom": 21, "cohesive_energy_eV_per_atom": 3.15, "band_gap_eV": 1.83, "gap_is_direct": false, "least_direct_gap_eV": 1.98, "density_g_per_cm3": 4.61, "volume_Å3_per_atom": 16.69, "magnetic_order": "ferromagnetic", "kind_of_order_is_decided_in_this_method": false, "net_moment_μB_per_formula_unit": 2.0, "formation_energy_with_spin_orbit_eV_per_atom": -1.978, "band_gap_with_spin_orbit_eV": 1.73, "dimensions_of_bonding": 3, "is_polar": false, "nearest_neighbours_Å": {"Cu–F": 1.89, "Hg–F": 2.3, "K–F": 2.67}, "neighbours": {"K": "6 F at 2.67 Å [KF₆ octahedron, angles 86 to 102°]", "Cu": "6 F at 1.89 Å [CuF₆ octahedron]", "Hg": "6 F at 2.30 Å", "F": "1 Cu at 1.89 Å, 1 Hg at 2.30 Å (Cu–F–Hg 102°) and 1 K at 2.67 Å"}, "shortest_distances_of_other_pairs_Å": {"Cu–Hg": 3.27}, "lowest_mixture_of_other_formulas": [{"formula": "KCuF4", "space_group": "Cmcm", "share_of_atoms": 0.667, "formation_energy_eV_per_atom": -2.201, "structure_is_from": "our own calculations"}, {"formula": "HgF2", "space_group": "Fm-3m", "share_of_atoms": 0.333, "formation_energy_eV_per_atom": -1.614, "structure_is_from": "the Materials Project"}], "energy_above_that_mixture_meV_per_atom": 21}, "structure": {"cell": {"a": 5.67, "c": 5.396}, "sites": [["K", "1a", 0, 0, 0], ["Cu", "1d", "1/3", "2/3", 0.5], ["Hg", "1f", "2/3", "1/3", 0.5], ["F", "6l", 0.053, 0.3963, 0.3012]], "relaxed_in": "r²SCAN", "before_relaxation": {"source": "a calculated one from the Alexandria database", "space_group": "P312", "cell": {"a": 5.794, "c": 5.359}, "sites": [["K", "1a", 0, 0, 0], ["Cu", "1d", "1/3", "2/3", 0.5], ["Hg", "1f", "2/3", "1/3", 0.5], ["F", "6l", 0.0507, 0.3969, 0.2972]]}}, "notes_on_the_results": {"notes": ["Another state ties with parallel spins, which are shown by convention.", "The lowest orders that were compared lie within 1 meV per magnetic atom of each other, so in this method the crystal would order only below about 10 K, if at all, unless other pairs of spins couple more strongly.", "Through its 6 F, Cu shares edges with 3 Hg. Through its 6 F, Hg shares edges with 3 Cu. That count leaves out K.", "The magnetic order is undecided, since the lowest states are too close to rank with confidence.", "The gap depends on the order: in r²SCAN and on the same k-points, another state, with opposed spins and no net moment, has a gap that is 0.09 eV wider.", "The band gap runs from the top of the valence bands at a point near k = (0.66, −0.33, 0.11) in the majority spin to the bottom of the conduction bands at a point near k = (0.34, 0.32, 0.22) in the other. The least direct gap within one spin lies at a point near k = (0.66, −0.32, 0.02). Here k is in the reciprocal axes of the conventional cell.", "Without a U, the gap in r²SCAN of a compound with moments on an open d shell can be several times too narrow."]}, "run_times": {"relaxation_and_ground_state": ["The learned potential PET-MAD, first guess at the structure, which DFT may not use (9 atoms): 16 s on 4 vCPUs (AMD EPYC).", "r²SCAN single point, 8 runs: from 7 s (9 atoms, 4×4×4 k-mesh, light settings) to 38 s (9 atoms, 324 k-points, spin-polarised) on 4 vCPUs, summing to 2.6 min.", "r²SCAN single point (18 atoms, 162 k-points, spin-polarised): 14 s on 16 vCPUs (AMD EPYC).", "r²SCAN relaxation (9 atoms, 80 k-points, spin-polarised, 6 steps): 19 s on 4 vCPUs (Intel Xeon).", "r²SCAN single point with band energies, 3 runs (9 atoms, 324 k-points, spin-polarised): from 7 s (bands at 36 k-points) to 27 s (bands at 54 k-points) on 16 vCPUs, summing to 55 s.", "r²SCAN single point with band energies (9 atoms, 4×4×4 k-mesh, bands at 19 k-points, spin-polarised): 24 s on 4 vCPUs (Intel Xeon).", "r²SCAN+SOC single point with band energies (9 atoms, 4×4×4 k-mesh, bands at 19 k-points): 6 s on 16 vCPUs (AMD EPYC).", "Together these used 34 vCPU-minutes."]}}